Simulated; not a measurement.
{"formula": "NaLiHSiB3O8", "space_group": "P2_1/c", "property": "relaxed structure and ground state", "method": {"name": "HSEsol", "program": "dft", "in_general": "The crystal is relaxed with density functional theory in a plane-wave PAW code, using HSEsol, a hybrid of PBEsol with a quarter of exact exchange at short range, with spin. DFT starts from a learned potential's guess (PET-MAD or PET-OMat) where that lies near the starting structure, and from the starting structure too where the guess goes far. A few collinear magnetic orders are tried wherever a moment survives, and the relaxation keeps the starting symmetry unless such an order lowers it. All this is at 0 K, for perfectly ordered crystals, without zero-point energy, spin–orbit coupling, a Hubbard U or long-range dispersion forces. Here r²SCAN relaxes each crystal first and searches its magnetic orders. HSEsol then relaxes it again on a coarser k-mesh, and its energy is corrected to the usual mesh by the change that r²SCAN shows between the two. In HSE06, where we tested it, that leaves an error of about 2 meV per atom in an insulator, and up to 20 in a metal. Where both functionals give a crystal no moments and a gap of over 0.15 eV, and r²SCAN shows that the coarser mesh displaces its structure, that is corrected in the same way.", "caveats": ["HSEsol keeps HSE06's screening length, which HSE06's authors chose partly by its agreement with 13 solids' measured band gaps, and this crystal may have been among them."]}, "structure": {"cell": {"a": 6.718, "b": 13.76, "c": 7.655, "beta": 124.38}, "sites": [["Na", "4e", 0.0242, 0.0084, 0.2429], ["Li", "4e", 0.4581, 0.1994, 0.1258], ["H", "4e", 0.3007, 0.6146, 0.0532], ["Si", "4e", 0.0467, 0.747, 0.7109], ["B", "4e", 0.2294, 0.1523, 0.6807], ["B", "4e", 0.3218, 0.65, 0.5852], ["B", "4e", 0.4593, 0.0057, 0.7137], ["O", "4e", 0.0242, 0.1537, 0.7027], ["O", "4e", 0.1283, 0.6584, 0.3619], ["O", "4e", 0.1838, 0.2233, 0.5195], ["O", "4e", 0.2445, 0.0529, 0.6147], ["O", "4e", 0.2771, 0.7147, 0.711], ["O", "4e", 0.3224, 0.5466, 0.6455], ["O", "4e", 0.4499, 0.1739, 0.8794], ["O", "4e", 0.4594, 0.5914, 0.1668]], "relaxed_in": "HSEsol", "starting_structure": "a measured one from the Crystallography Open Database", "before_relaxation": {"space_group": "P2_1/c", "cell": {"a": 6.762, "b": 13.802, "c": 7.688, "beta": 124.09}, "sites": [["Na", "4e", 0.0267, 0.0094, 0.2456], ["Li", "4e", 0.462, 0.1995, 0.1383], ["H", "4e", 0.301, 0.6007, 0.064], ["Si", "4e", 0.0378, 0.7461, 0.7048], ["B", "4e", 0.2096, 0.1602, 0.6623], ["B", "4e", 0.308, 0.6507, 0.584], ["B", "4e", 0.471, 0.0022, 0.714], ["O", "4e", 0.0267, 0.1517, 0.7127], ["O", "4e", 0.115, 0.6584, 0.3491], ["O", "4e", 0.1843, 0.2241, 0.5105], ["O", "4e", 0.2543, 0.0506, 0.6239], ["O", "4e", 0.2673, 0.7182, 0.7102], ["O", "4e", 0.3154, 0.544, 0.648], ["O", "4e", 0.4511, 0.1725, 0.8802], ["O", "4e", 0.4701, 0.5949, 0.1638]]}}, "values": {"volume_Å3_per_atom": 9.73, "density_g_per_cm3": 2.5, "formation_energy_eV_per_atom": -2.511, "band_gap_eV": 7.16, "least_direct_gap_eV": 7.16, "magnetic_order": "none"}, "measured": ["Measured at 298 K: a = 6.762 Å, b = 13.802 Å, c = 7.688 Å and β = 124.09° (Whitfield et al., Acta Crystallographica B, 2007; COD 2102838). The relaxed volume is 1.7% smaller. In the measured cell, the relaxed fractional coordinates put every atom within 0.21 Å of its measured place. One B atom's 4 nearest O in the measured crystal lie at a mean of 1.52 Å, and in the relaxed one the same atoms lie at a mean of 1.46 Å. Either the calculation or the measurement may be at fault, since published coordinates are often much less sure than the cell."], "notes_on_the_results": {"notes": ["Relaxed NaLiHSiB₃O₈: space group P2_1/c, 60 atoms in the primitive cell, 9.73 Å³ per atom, 2.50 g/cm³", "Neighbours: Na has 6 O at 2.24 to 2.72 Å [1 more O at 3.20 Å]. Li has 4 O at 1.87 to 2.01 Å [LiO₄, with angles of 102, 105, 119 and 122°; 1 more O at 2.63 Å]. H has 1 O at 0.97 Å, and faces 1 O at 2.02 Å (O–H···O 174°). Si has 4 O (2 at 1.61, 1 at 1.62 and 1 at 1.63 Å) [SiO₄ tetrahedron, angles 106 to 114°]. B1 and B2 have 4 O at 1.43 to 1.49 Å. B3 has 3 O (2 at 1.36 and 1 at 1.38 Å). O1 and O2 have 1 B at 1.45 to 1.48 Å, 1 Si at 1.62 to 1.63 Å (B–O–Si 124 to 128°) and 1 Na at 2.24 to 2.32 Å. O3 and O5 have 1 B at 1.46 Å, 1 Si at 1.61 Å (B–O–Si 135 to 136°) and 1 Li at 1.87 to 1.90 Å. O4 and O6 have 2 B at 1.36 to 1.49 Å (117 to 120° apart) and 2 Na at 2.43 to 2.72 Å. O7 has 2 B at 1.43 and 1.44 Å (120° apart) and 1 Li at 1.89 Å. O8 has 1 H at 0.97 Å, 1 B at 1.38 Å and 1 Li at 2.01 Å. The shortest Li–Si distance is 2.91 Å, Na–B 2.99 Å, Na–Si 3.45 Å, Na–Na 3.55 Å and Si–Si 3.83 Å.", "DFT ends in this structure both from the starting structure and from a learned potential's guess. Those two relaxations were in r²SCAN, from whose result HSEsol went on.", "Formation energy: −2.511 eV per atom, from bcc Na (space group Im-3m), bcc Li (space group Im-3m), H₂ molecules, Si (space group Fd-3m), α-rhombohedral B (space group R-3m) and O₂ molecules.", "Magnetism: no moments.", "r²SCAN had relaxed the crystal to 9.85 Å³ per atom.", "Band gap (HSEsol): 7.16 eV, direct, at Γ. On this structure r²SCAN's gap is 6.04 eV, and direct."]}, "run_times": {"this_calculation": ["The learned potential PET-MAD, first guess at the structure, which DFT may not use (60 atoms): 22 s on 4 vCPUs (AMD EPYC).", "r²SCAN single point, 4 runs (60 atoms): from 12 s (18 k-points, spin-polarised) to 27 s (90 k-points) on 16 vCPUs, summing to 82 s.", "r²SCAN single point (60 atoms, 6 k-points): 9 s on 4 vCPUs (AMD EPYC).", "r²SCAN relaxation, 2 runs (60 atoms): 11 s (18 k-points, 5 steps) and 12 s (12 k-points, 7 steps) on 16 vCPUs (AMD EPYC).", "HSEsol relaxation (60 atoms, 6 k-points, 10 steps): 11 min on 16 vCPUs (AMD EPYC).", "r²SCAN single point with band energies, 2 runs (60 atoms, 18 k-points): 15 s (bands at 7 k-points) and 27 s (bands at 72 k-points) on 16 vCPUs.", "HSEsol single point with band energies (60 atoms, 12 k-points, bands at 1 k-point): 4.1 min on 16 vCPUs (Intel Xeon).", "Together these used 4.6 vCPU-hours."]}}